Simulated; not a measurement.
{"formula": "BaLaGaSe4", "space_group": "P2_1/m", "property": "large polarons", "method": {"name": "r²SCAN+rVV10, by Fröhlich's model and Feynman's solution of it, from the band masses, the Born charges and the vibrations at Γ, with the response to a field in r²SCAN", "program": "dft", "known_error": "In our tests on six simple semiconductors and halides, the electrons' coupling lay within 20% of the value that follows from measurements in five (listed by Devreese, arXiv:cond-mat/0004497) and was half of it in CuCl (whose measured phonon we took from memory), and holes, edges of d or f bands and compounds of Pb, Bi or Po weren't tested."}, "notes": ["The remaining notes are on the crystal's structure and ground state.", "The gap in r²SCAN+rVV10 is typically 20 to 30% too narrow, by our tests."], "caution": "Some of these results are doubtful; see the notes after them.", "structure": {"cell": {"a": 6.893, "b": 6.963, "c": 8.813, "beta": 108.02}, "sites": [["Ba", "2e", 0.2458, 0.25, 0.437], ["La", "2e", 0.2677, 0.25, 0.9431], ["Ga", "2e", 0.7225, 0.25, 0.8134], ["Se", "2e", 0.915, 0.25, 0.631], ["Se", "2e", 0.9238, 0.25, 0.0869], ["Se", "4f", 0.4877, 0.5116, 0.7649]], "relaxed_in": "r²SCAN+rVV10", "starting_structure": "a calculated one from the Alexandria database"}, "values": {"electron_frohlich_coupling": null, "electron_polaron_binding_meV": null, "electron_polaron_mass_m_e": null, "hole_frohlich_coupling": null, "hole_polaron_binding_meV": null, "hole_polaron_mass_m_e": null, "mean_longitudinal_polar_phonon_meV": null}, "ground_state": {"method": "r²SCAN+rVV10", "program": "dft", "energy_above_hull_meV_per_atom": 15, "magnetic_order": "none"}, "notes_on_the_results": {"notes": ["A vibration at Γ is imaginary, at 43i cm⁻¹, so the crystal would distort. That vibration's kinetic energy is 79% Se and 19% La. The model can't be solved with that vibration. ε∞, which doesn't depend on the vibrations, is 6.14."]}, "run_times": {"this_property": ["r²SCAN+rVV10 finite-difference Γ-point phonons with their ground state (14 atoms, 36 k-points): 2.0 min on 16 vCPUs (AMD EPYC).", "r²SCAN DFPT permittivity and Born charges with their ground state (14 atoms, 36 k-points, 120-point k-mesh for the density and further k-points of its own for the field's response): 2.1 min on 16 vCPUs (AMD EPYC).", "r²SCAN+rVV10 single point with band energies, 2 runs (14 atoms, 24 k-points, bands at 105 k-points): 22 s each on 16 vCPUs (AMD EPYC).", "Together these used 78 vCPU-minutes."]}}